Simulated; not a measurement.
{"property": "adsorption energy beyond DFT", "adsorbate": "HCl", "adsorbate_name": "hydrogen chloride", "adsorbate_formula": "HCl", "surface": "Ru(0001), with a quarter layer of O in hcp hollows (2×2)", "series": ["Adsorption of the hydrides of Si, P, S and Cl on Ru(0001), with a quarter layer of O in hcp hollows (2×2), changing the element", "Adsorption of the hydrogen halides on Ru(0001), with a quarter layer of O in hcp hollows (2×2), changing the halogen", "Adsorption of chlorinating gases on Ru(0001), with a quarter layer of O in hcp hollows (2×2), changing the gas", "Adsorption of HCl on metals with adsorbed O, changing the metal, with its usual cover of O", "Adsorption of HCl on the metals, nitrides and oxides that meet in selective deposition, changing the surface", "Adsorption of HCl on Ru(0001), changing how the surface is ended"], "definition": "The energy of the slab with one adsorbate, less those of the relaxed clean slab and the free adsorbate, so that a negative one means binding. It has no zero-point, thermal or spin–orbit term.", "slab": "The slab was cut from the bulk crystal, with 4 atomic layers. The lowest 2 are held at the bulk's places. Its cell has 64 Ru and 4 O, and one adsorbate on one side, which is 0.99 per nm².", "structures": "A value beyond DFT is from single points on r²SCAN+rVV10's lattice and structures, and not at its own minimum. The structure with the adsorbate is the lowest found in which it stays whole, from poses that learned potentials proposed. Its Cl is bonded to 1 Ru of the surface. It donates 1 hydrogen bond.", "methods": {"RPA": "Exact exchange and the RPA's correlation on PBEsol's orbitals, with PAW, cutoffs of 570 eV for the orbitals and 200 eV for the response, and the DFT code's own corrections for that cutoff and for the mesh. It takes the whole slab, without spin, in a cell 22 Å high, with a shifted 2×2 mesh, and the free adsorbate in a box. The slab has Fermi–Dirac smearing of 0.1 eV.", "the functionals": "Plane-wave PAW DFT, with a dipole correction and Gaussian smearing of 0.2 eV, extrapolated to none. r²SCAN+rVV10 relaxed the slabs at a cutoff of 570 eV with a shifted 2×2 mesh, and their energies are single points with a shifted 3×3 mesh. rev-vdW-DF2, vdW-DF2 and RPBE each relaxed the lowest structure and its references again, with no search of its own (so a looser form may be lower in it) and with the slab scaled to its own lattice, at 510 eV (570 for vdW-DF2). The free adsorbate is in a box, at Γ with 0.01 eV of smearing. The DFT code's cutoffs are the middle of a smooth edge, and its single points have its search for lower electronic states. The slab's runs have no spin."}, "known_errors": {"beyond DFT": "This sort of face and adsorbate is unchecked against measurements. Against 16 measured energies of NH₃ and small organic molecules on Cu, Ag, Au and Pt, RPA erred by 0.12 eV (18%) on average, and missed our marks for changes between like cases; r²SCAN+rVV10 erred by 0.22 eV (31%) in the same cases. In tests of convergence alone, a finer mesh or a higher response cutoff moved the RPA by 0.01 eV (1%) on average.", "the functionals": "This sort of face wasn't checked against measurements. On others r²SCAN+rVV10 mostly bound small adsorbates too strongly, with mean errors of 23% for atoms, radicals and CO on bare metals, 31% for other molecules there and 41% on bare conducting compounds. Against the RPA on its own structures, on Cu, Ru, Mo and TiN, r²SCAN+rVV10 bound molecules more strongly by 0.42 eV on average (44%, in 38 cases), and atoms and radicals by 0.45 eV (12%, in 17). rev-vdW-DF2 did so by 21% and 13%. In 70 random cases, two searches that were at least as thorough as this one differed by over 0.05 eV in five (by up to 1.2 eV, or about 50%), and in a sixth only one of them found a minimum with the molecule whole. So a lower structure is missed in a few per cent or more. In 25 cases, 1.3 to 2 times the area moved the energy by 0.02 eV on average (1%), and 0.19 at most. On ten metallic faces two more held layers moved CO's and O's energies by 0.06 eV on average (2%), and by 0.13 at most."}, "notes": ["In r²SCAN+rVV10 the search also met a lower product of a reaction, so the whole adsorbate is at best metastable."], "adsorption_energy_eV": {"RPA": -0.51, "r²SCAN+rVV10": -0.74, "rev-vdW-DF2": -0.62, "vdW-DF2": -0.4, "RPBE": -0.08}, "agreement": "All the methods agree on the sign.", "structure": {"about": "In Å, from the slab's nearest atom, with z along the outward normal.", "cell_ang": [[10.788, 0.0, 0.0], [-5.394, 9.343, 0.0], [0.0, 0.0, 24.0]], "adsorbate": ["Cl 2.42 1.41 1.31", "H 1.28 0.75 1.21"], "nearest_atoms_of_the_slab": ["O 0.00 0.00 0.00", "Ru 2.64 1.53 -1.24", "Ru -0.06 1.63 -1.20", "Ru 1.38 -0.86 -1.20", "O 2.65 4.65 -0.05", "O 5.35 -0.03 -0.05", "Ru 1.22 3.84 -1.19", "Ru 3.93 -0.85 -1.19", "Ru 4.09 3.83 -1.18", "Ru 5.36 1.63 -1.18"]}, "run_times": ["the RPA on PBEsol's orbitals, in the DFT code, 3 runs (2 to 70 atoms): 21 to 155 s each on one H200."]}